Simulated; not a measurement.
{"film": "amorphous InGaZnO₄ (cooled at 3 K/ps)", "defect": "one added H", "method": "Plane-wave PAW DFT in VASP 6.6.1, with the potentials In_d, Ga_d_GW, Zn, O and H, at 450 eV, in a periodic amorphous cell of about 72 metal atoms, made self-consistent at the one k-point (¼, ¼, ¼). Each run begins with a rough one in PBEsol, which in a charged cell gives a BRMIX warning, as it starts from neutral atoms. Every run is a single point at a structure that r²SCAN relaxed in our DFT code, in a cell that a learned potential had quenched. A defect's structure is a minimum from a search about one site. It needn't be the lowest there, nor its charge the stable one. The cell has one defect for about 100 O, and a uniform background cancels any charge. Its O are matched to the perfect film's by the least movement, which also names any vacant site, and a distance from the defect is from the nearest of that site and its H. r²SCAN and LAK are meta-GGAs, and HSE06 is a screened hybrid. A shift is a core electron's binding energy, as XPS sees it, less its element's mean in the perfect cell. An initial-state shift has no hole, and is that of the depth of r²SCAN's 1s level, for the metals too. A shift with the hole comes from the cost in total energy of taking an electron from one atom's O 1s, In 3d, Ga 2p or Zn 2p shell and out of the cell, while the valence electrons relax, without spin, and the atoms and the other core electrons are held. That cost less the 1s level's depth is set against its mean over eight O, or two atoms of that metal, drawn at random from the perfect cell, and the difference is added to the initial-state shift. A defect's cell is aligned with the perfect one on the levels of the half of the atoms that lie furthest from the defect. The atoms described are any hydroxyl's O, the nearest metal to any H on metal and, where electrons are trapped, the nearby metal or pair of metals whose spheres gain most s electrons in r²SCAN. Beside an H, those must also match the metals that hold the electrons in our DFT code. If that leaves no O or no metal, the most changed one is added, which is that within 4 Å whose 1s level the defect moves most, up or down. In, Ga and Zn count as bonded to O within 2.65, 2.35 and 2.5 Å, and to H within 2.45, 2.2 and 2.25, and H to O within 1.3.", "film's_making": "The film is modelled by 8 cubic, periodic and stoichiometric cells of 168 atoms, with no surface and no hydrogen of their own. A learned potential cooled each from a melt, at 3 K/ps from 1,900 to 700 K, at no pressure. r²SCAN relaxed the cells to zero pressure, though a cube keeps a shear stress of about 1 GPa, and aged them: it put a vacancy (neutral, and +2) or a proton at each O, or a hydride beside each metal atom, relaxed, undid that and relaxed again, and kept any form that was over 0.04 eV lower with no O–O or metal–metal bond. A wider search can still find lower ones. A sputtered or ALD film isn't made so, and its structure may differ.", "known_errors": "An initial-state shift can have the wrong sign beside a defect: in our first 450 or so defects, r²SCAN's hole added 0.4 to 1.0 eV at a hydroxyl, and took 0.3 to 1.0 eV from a metal with trapped electrons, 0.2 ± 0.1 from a hydride's metal and 0.1 ± 0.2 from an O beside a vacancy. Beside a charged defect that was alone, with no free carriers, the shifts would be roughly 0.2 eV higher for each positive charge and lower for each negative one, which can be 100% of them, and that isn't added. The few drawn atoms leave the zero of the shifts with a hole unsure by about 0.04 eV, or 8% of a shift of 0.5 eV. In five defects' cells, a cutoff of 600 eV or four k-points moved r²SCAN's shifts by at most 0.01 eV, or 2% of their mean size. Between gases, such shifts were within about 5% of those of PySCF with all electrons, though each metal had only two or three gases. No larger cell was tried, and no second code has repeated a film.", "lab_check": "Against hydroxyls' measured O 1s shifts in eight crystalline hydroxides and oxyhydroxides, r²SCAN's were 14% (0.16 eV) off on average, mostly too small, which passes our bar of 25%. LAK's and HSE06's were 12% off. In amorphous InGaZnO₄, ZnGa₂O₄ and ZnAl₂O₄, seven separations of O 1s from a metal's line, less the same in that metal's own oxide, were 92% (0.23 eV) off in r²SCAN, which misses that bar, though the sources themselves scatter by 0.1 to 0.3 eV. The shifts of metal–metal bonds in GaSe and InSe had the right sign and were 33% too small, but are too few for a test. No shift at a vacancy or a hydride was checked.", "series": "XPS shifts: added H atoms in amorphous InGaZnO₄ (cooled at 3 K/ps)", "cell": {"name": "cell 4, site 151", "atoms_with_no_defect": "In24 Ga24 Zn24 O96", "side_Å": 12.76, "film's_density_g/cm³": 5.88}, "charge": "−1", "hydrogen_is": "a hydroxyl", "atoms_within_4_Å_of_the_defect_or_described_below,_by_their_numbers_in_this_cell,_xyz_in_Å": "H 168: 0.00 0.00 0.00; O 118: -0.14 -0.19 0.96; O 103: 0.39 0.70 -1.54; Ga 45: 0.27 2.31 -0.70; Zn 58: 1.60 -0.60 1.83; O 160: -2.23 -1.11 -0.61; Zn 60: -1.35 0.99 2.01; O 151: -0.93 2.43 0.67; In 6: -0.92 -0.97 -2.35; O 77: 2.77 -0.51 0.33; In 22: -1.38 -1.97 1.51; O 110: 0.56 -2.41 -1.59; Zn 59: 2.26 -2.11 -0.59; O 142: 0.77 -2.42 1.97; Zn 65: 3.08 1.02 -0.84; Ga 27: -3.31 0.46 -0.54; O 155: 2.11 2.65 -0.22; O 129: -1.12 -0.65 3.35; O 117: -3.34 0.72 1.36; Zn 68: 1.20 0.90 -3.42; O 89: -1.95 0.70 -3.23; Ga 34: 1.92 1.39 3.79; Zn 63: 2.46 2.60 1.80", "about_this_form": ["Its H is bonded as at charge +1, and metals nearby trap the two further electrons. Except in Ga-rich films with no In, such forms nearly always lie over their site's form at +1 in HSE06, even with the Fermi level at the conduction edge.", "The film doesn't go back once this defect is undone, so its changes include a lasting rearrangement."], "atoms": [{"line": "O 1s of atom 118", "is": "a hydroxyl's O", "neighbours_(and_how_many_O_each_metal_has)": "Zn at 1.99 Å (5 O), Zn at 2.00 Å (4 O), In at 2.24 Å (7 O); H at 0.984 Å", "from_the_defect_Å": 0.98, "in_the_perfect_film": "Ga at 1.95 Å (5 O), Zn at 1.96 Å (4 O), Zn at 1.98 Å (4 O), Zn at 2.02 Å (4 O)", "moved_from_there_Å": 2.62, "initial-state_shift_in_r²SCAN_eV": 0.53, "of_which_the_change_from_the_perfect_film_eV": 0.23, "shift_with_the_hole_eV": {"r²SCAN": 1.03, "LAK": 1.11, "HSE06": 1.02}}, {"line": "Ga 2p of atom 34", "is": "a metal with a share of the trapped electrons", "neighbours": "O at 1.87, 1.93 and 1.98 Å; nearest metal Zn at 2.39 Å", "from_the_defect_Å": 4.47, "in_the_perfect_film": "O at 1.84, 1.85, 1.85, 1.95 and 2.29 Å; nearest metal Ga at 2.89 Å", "moved_from_there_Å": 0.65, "s_electrons_gained_in_r²SCAN": 0.15, "initial-state_shift_in_r²SCAN_eV": 0.3, "of_which_the_change_from_the_perfect_film_eV": -0.02, "shift_with_the_hole_eV": {"r²SCAN": -0.07, "LAK": -0.12, "HSE06": -0.1}}, {"line": "Zn 2p of atom 63", "is": "a metal with a share of the trapped electrons", "neighbours": "O at 1.93, 2.05 and 2.20 Å; nearest metal Ga at 2.39 Å", "from_the_defect_Å": 4.01, "in_the_perfect_film": "O at 1.89, 1.96, 2.01 and 2.06 Å; nearest metal Zn at 3.04 Å", "moved_from_there_Å": 0.16, "s_electrons_gained_in_r²SCAN": 0.09, "initial-state_shift_in_r²SCAN_eV": 0.74, "of_which_the_change_from_the_perfect_film_eV": 0.75, "shift_with_the_hole_eV": {"r²SCAN": 0.12, "LAK": 0.05, "HSE06": 0.07}}], "other_atoms_within_4_Å": {"columns": "the atom (and its neighbours), its distance from the defect in Å, its initial-state shift in r²SCAN, and the change in that from the perfect film, in eV", "rows": ["O 103 (InGaZn) 1.74 -0.13 0.23", "Ga 45 (4 O) 2.43 0.30 0.13", "Zn 58 (4 O) 2.51 0.20 -0.11", "O 160 (In3Ga, was In2Ga) 2.57 0.14 0.09", "Zn 60 (5 O, was 4 O) 2.61 0.01 -0.37", "O 151 (Ga2Zn) 2.69 0.06 -0.38", "In 6 (6 O) 2.71 -0.21 -0.04", "O 77 (InZn3) 2.84 0.35 -0.02", "In 22 (7 O, was 6 O) 2.84 0.38 0.14", "O 110 (In2Zn2) 2.94 -0.19 0.01", "Zn 59 (4 O) 3.15 0.14 0.06", "O 142 (In3Zn) 3.21 -0.26 -0.40", "Zn 65 (4 O) 3.35 0.31 0.05", "Ga 27 (4 O) 3.38 0.27 0.27", "O 155 (Ga2Zn2) 3.39 1.12 0.19", "O 129 (In3Zn) 3.59 -0.34 -0.50", "O 117 (Ga2Zn2, was Ga2Zn) 3.68 0.44 0.42", "Zn 68 (5 O, was 4 O) 3.73 -0.13 0.11", "O 89 (InGaZn) 3.84 -0.33 -0.10"]}, "initial-state_shifts_in_r²SCAN_of_the_cell's_95_O_other_than_a_hydroxyl's": {"mean_change_from_the_perfect_film_of_the_10_within_4_Å_eV": -0.05, "greatest_eV": {"here": 1.12, "at_the_same_sites_in_the_perfect_film": 0.93}, "number_over_+0.8_eV": {"here": 2, "at_the_same_sites_in_the_perfect_film": 2}}, "rough_addition_to_the_shifts_beside_the_defect_if_it_were_alone,_with_no_background_or_free_carriers,_as_a_point_charge_in_the_film's_calculated_static_permittivity_eV": -0.21, "mean_seconds_for_one_hole_on_16_vCPUs,_with_the_last_two_starting_from_r²SCAN's_orbitals": {"the start in PBEsol": 257, "r²SCAN": 423, "LAK": 475, "HSE06": 2737}, "run_times": ["r²SCAN ground state, with core levels and field gradients, in VASP, 2 runs (168 to 169 atoms): 741 to 926 s each on 16 vCPUs (AMD EPYC, Intel Xeon).", "single points with a core hole in r²SCAN, then LAK, then HSE06, in VASP, 3 runs (169 atoms): 3,352 to 4,872 s each on 16 vCPUs (AMD EPYC, Intel Xeon).", "LAK ground state, with core levels and field gradients, in VASP (169 atoms): 651 s on 16 vCPUs (Intel Xeon).", "HSE06 ground state, with core levels and field gradients, in VASP (169 atoms): 3,233 s on 16 vCPUs (Intel Xeon)."]}